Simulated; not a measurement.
{"formula": "Na2UGeO6", "space_group": "P4_2/m", "property": "spin–orbit splittings at the band edges", "method": {"name": "r²SCAN with spin–orbit coupling", "program": "dft", "known_error": "In our tests on 11 semiconductors with no atom heavier than tellurium, r²SCAN's split-off energies were typically 5% under the measured ones (in Carrier and Wei, arXiv:cond-mat/0403409), while its gaps are usually too narrow, and its spin splittings have had only one test against measurement (Sakano et al., arXiv:1205.3005)."}, "notes": ["The bands, and so the gap, were made self-consistent with spin–orbit coupling, with no atom moved.", "The crystal has an inversion, which with time reversal keeps every level twofold, so no band's spins are split.", "The remaining notes are on the crystal's structure and ground state.", "Where empty 5f levels set the gap, that in r²SCAN can be far narrower than a hybrid functional's, and we haven't tested it against measurement.", "With spin–orbit coupling a gap in r²SCAN is usually too narrow, so it needn't be nearer the real one than the gap without."], "values": {"r²SCAN_gap_without_the_coupling_eV": 2.68, "r²SCAN_gap_with_the_coupling_eV": 2.44, "valence_top_at": "Γ", "conduction_bottom_at": "Γ", "valence_spin_splitting_meV": 0, "valence_spin_splitting_coefficient_α_eV_Å": 0, "conduction_spin_splitting_meV": 0, "conduction_spin_splitting_coefficient_α_eV_Å": 0}, "structure": {"cell": {"a": 5.394, "c": 9.616}, "sites": [["Na", "2c", 0, 0.5, 0], ["Na", "2e", 0, 0, 0.25], ["U", "2d", 0, 0.5, 0.5], ["Ge", "2f", 0.5, 0.5, 0.25], ["O", "4j", 0.2002, 0.1595, 0], ["O", "8k", 0.2698, 0.341, 0.345]], "relaxed_in": "r²SCAN", "starting_structure": "a calculated one from the Open Quantum Materials Database"}, "ground_state": {"method": "r²SCAN", "program": "dft", "energy_above_hull_meV_per_atom": 0, "magnetic_order": "none"}, "notes_on_the_results": {"notes": ["Without the coupling, neither edge is a threefold level that lies clear of the other bands, so no split-off energy is given."]}, "run_times": {"this_property": ["r²SCAN+SOC single point with band energies (20 atoms, 36 k-points, with a search for the band edges over many further k-points): 11 s on 16 vCPUs (AMD EPYC)."]}}